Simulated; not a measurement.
{"material": "amorphous Ta₆₀La₂₃Al₁₇ oxide", "family": "optical oxide films and glasses", "design": {"base": "Ta", "second": "Al", "second_percent": 17, "third": "La", "third_percent": 23, "fourth": null, "fourth_percent": 0}, "nominal_atomic_percent": {"Al": 5.48, "La": 7.42, "O": 67.74, "Ta": 19.35}, "method": "The learned potential PET-MAD-S 1.6 cooled 6 melts of about 99 atoms (starting temperature 3900 to 4400 K) at 85 to 97 K/ps, with its pressure corrected to DFT's, to 45% of their starting temperature, and then to 300 K in a few ps. r²SCAN+rVV10 then relaxed each glass's atoms and volume at 0 K. Springs kept the hot anions from pairing. So fast a quench leaves more disorder than a real glass has, and the composition may really crystallise or unmix. VASP then calculated the cells in r²SCAN+rVV10 at one k-point, without spin. A cell counts as relaxed if no force is over 0.15 eV/Å. A learned potential proposes how the ions follow a strain or a field, and directions in which it slides are pinned. That can leave one cell's modulus a fifth too high. The moduli are Voigt's averages, an upper bound. Neighbours are counted within 1.32 times the cation's usual distance to its three nearest anions, and their means are over the cations. The mean bond length averages each kind of bond's median. The formation energy is from the elements' crystals and molecules, whose runs had their own cutoff and k-meshes, with no correction. The electrons' responses are plain r²SCAN's. The spectrum is of independent electrons on a finer mesh, with the empty bands raised by HSE06's shift. Tauc's line is fitted where α is 30,000 to 200,000 per cm, and no gap is given where it ends well below the cells' lowest transitions. The index is at 633 nm, from ε∞ in a finite field, with that spectrum's dispersion.", "check_against_measurements": {"summary": "Against measurements on dense films and bulk glasses of oxides and oxynitrides, this method's mean error, and its root-mean-square error in a change, were: density 1% low and 5% (45 cases); Young's modulus 18% low and 21% (29 cases); index 1% high and 3% (34 cases); dielectric constant κ 3% low and 37% (76 cases); Tauc gap 13% low and 23% (31 cases, and 1 with no value). Over amorphous materials of all sorts, they were 1% high and 2% for 50 bond lengths, and 1% high and 13% for 53 coordination numbers. No formation energy or thermal conductivity was compared.", "properties": {"density": {"bar": "met", "least_change_taken_as_resolved": "12%"}, "Young's modulus": {"bar": "missed, with an error in a change of 21% (23% among films), against a bar of 11% and 64% for predicting no change", "least_change_taken_as_resolved": "26%"}, "refractive index": {"bar": "missed, with an error in a change of 4.1% among films, against a bar of 3.5% and 19% for predicting no change", "least_change_taken_as_resolved": "7%"}, "dielectric constant κ": {"bar": "missed, with an error in a change of 37% (45% among films), against a bar of 15% and 90% for predicting no change", "least_change_taken_as_resolved": "57%"}, "Tauc gap": {"bar": "missed, with an error in a change of 23%, against a bar of 9% and 39% for predicting no change", "least_change_taken_as_resolved": "26%"}, "mean bond length": {"bar": "missed, with an error in a change of 2.7% among films, against a bar of 2% and 22% for predicting no change", "least_change_taken_as_resolved": "4%"}, "mean coordination number": {"bar": "missed, with an error in a change of 13% (15% among films), against a bar of 10% and 69% for predicting no change", "least_change_taken_as_resolved": "17%"}}}, "density_g_per_cm3": {"mean": 6.998, "standard_error": 0.041, "cells": 6}, "youngs_modulus_gpa": {"mean": 91.725, "standard_error": 3.56, "cells": 6}, "refractive_index": {"mean": 2.04, "standard_error": 0.008, "cells": 4}, "static_dielectric_constant": {"mean": 19.31, "standard_error": 0.49, "cells": 4}, "tauc_gap_ev": {"mean": 4.833, "standard_error": 0.082, "cells": 4}, "mean_coordination": {"mean": 6.036, "standard_error": 0.058, "cells": 6}, "mean_bond_length_angstrom": {"mean": 2.111, "standard_error": 0.009, "cells": 6}, "formation_energy_ev_per_atom": {"mean": -3.249, "standard_error": 0.008, "cells": 6}, "reuss_lower_bound_on_youngs_modulus_gpa": 78.811, "neighbours": {"Al": {"O": {"number": 4.576, "median_distance_angstrom": 1.801}}, "La": {"O": {"number": 7.795, "median_distance_angstrom": 2.51}}, "O": {"Al": {"number": 0.375, "median_distance_angstrom": 1.801}, "La": {"number": 0.851, "median_distance_angstrom": 2.51}, "Ta": {"number": 1.65, "median_distance_angstrom": 1.976}}, "Ta": {"O": {"number": 5.783, "median_distance_angstrom": 1.976}}}, "spectrum": {"note": "Near and below the gap it includes the defect states that so fast a quench leaves.", "photon_energy_ev": [3.8, 4.3, 4.8, 5.3, 5.8, 6.3, 6.8, 7.3, 7.8], "epsilon_2": [0.0, 0.0, 0.031, 0.376, 1.536, 3.147, 4.578, 4.982, 4.766]}, "notes_on_the_results": {"remarks": ["HSE06's highest filled and lowest empty levels at Γ, which may be a defect's, lie 4.83, 4.47, 4.81, 4.62 eV apart in the cells. It puts the six levels on each side of the gap 1.09 eV further apart, on average, than r²SCAN does.", "Tauc's line is fitted to the cells' mean r²SCAN spectrum of independent electrons, raised by that much, where α is 30,000 to 200,000 cm⁻¹. α first reaches 10,000 cm⁻¹ at 5.05 eV and 100,000 cm⁻¹ at 5.60 eV.", "The cells' own indices are 2.032, 2.052, 2.055, 2.020, and those cells' mean density is 7.039 g/cm³."]}, "run_times": ["melt and quench on the learned potential PET-MAD-S 1.6 (with VASP's single points, to correct its pressure), 6 runs (99 to 100 atoms): 6,842 to 8,687 s each on 4 vCPUs (AMD EPYC).", "r²SCAN+rVV10 relaxation in VASP, 6 runs (99 to 100 atoms): 791 to 4,302 s each on 16 vCPUs (AMD EPYC, Intel Xeon).", "r²SCAN response to a field in VASP, 4 runs (99 to 100 atoms): 2,914 to 3,798 s each on 16 vCPUs (AMD EPYC).", "r²SCAN+rVV10 force constants in VASP, 4 runs (99 to 100 atoms): 870 to 976 s each on 16 vCPUs (AMD EPYC).", "r²SCAN+rVV10 elastic constants in VASP, 6 runs (99 to 100 atoms): 927 to 4,276 s each on 16 vCPUs (AMD EPYC, Intel Xeon).", "HSE06 levels in VASP, 4 runs (99 to 100 atoms): 320 to 393 s each on 16 vCPUs (AMD EPYC).", "r²SCAN optical spectrum in VASP, 4 runs (99 to 100 atoms): 644 to 1,413 s each on 16 vCPUs (AMD EPYC, Intel Xeon)."]}